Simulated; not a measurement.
{"formula": "Hf3NbSn2C2", "space_group": "P3m1", "property": "Mössbauer parameters", "of": {"nucleus": "119Sn"}, "method": {"name": "r²SCAN", "program": "dft", "known_error": "In our tests its isomer shifts missed 27 measured ones by 0.12 mm/s on average, and its splittings were typically a quarter off, and too large for tin(II)."}, "notes": ["The parameters are for atoms at rest. Velocities are for the γ ray of 23.87 keV. The splitting has the sign of eQVzz, for the excited level's tabulated quadrupole moment Q of −132 mb (Stone, IAEA, INDC(NDS)-0833, 2021). A site's number counts its element's sites in the structure's order.", "The isomer shift is against CaSnO₃ or SnO₂, from the density at the nucleus by a straight line that is fitted to the measured shifts of 27 sites. How well it ranks similar crystals hasn't been tested.", "Spin–orbit coupling is left out, which can move the gradients at and beside Hf and Sn. In our tests it moved some heavy elements' by next to nothing, and Bi's in Bi₂Se₃ by over half.", "The remaining notes are on the crystal's structure and ground state.", "r²SCAN puts grey tin, the reference for Sn, about 0.1 eV per atom too far below white tin, the metal (against the real difference in Mehl et al., arXiv:2010.07168). So a metal's formation energy can be about 0.1 eV too high for each Sn atom, as our fit to measured intermetallics also finds, with a wide scatter. That changes its energy above the hull only where elemental Sn is a competing phase."], "values": {"sites": {"Sn1": {"isomer_shift_mm_per_s": 1.97, "quadrupole_splitting_mm_per_s": 2.28, "Vzz_1e21_V_per_m2": -27.5, "asymmetry": 0, "Vzz_axis": "along c"}, "Sn2": {"isomer_shift_mm_per_s": 1.99, "quadrupole_splitting_mm_per_s": 2.27, "Vzz_1e21_V_per_m2": -27.4, "asymmetry": 0, "Vzz_axis": "along c"}}, "mean_isomer_shift_mm_per_s": 1.98}, "structure": {"cell": {"a": 3.301, "c": 14.326}, "sites": [["Hf", "1a", 0, 0, 0], ["Hf", "1a", 0, 0, 0.3337], ["Hf", "1b", "1/3", "2/3", 0.5059], ["Nb", "1b", "1/3", "2/3", 0.8324], ["Sn", "1a", 0, 0, 0.6729], ["Sn", "1b", "1/3", "2/3", 0.1673], ["C", "1c", "2/3", "1/3", 0.4196], ["C", "1c", "2/3", "1/3", 0.9155]], "relaxed_in": "r²SCAN", "starting_structure": "a calculated one from the Open Quantum Materials Database"}, "ground_state": {"method": "r²SCAN", "program": "dft", "energy_above_hull_meV_per_atom": 16, "magnetic_order": "none"}, "notes_on_the_results": {"notes": ["By Löwdin's projections, Sn1's valence shell holds 1.38 s and 2.80 p electrons, of which the p orbital along the axis of Vzz holds 1.17 electrons, and the two across it 0.82 each on average; Sn2's valence shell holds 1.38 s and 2.84 p electrons, of which the p orbital along the axis of Vzz holds 1.19 electrons, and the two across it 0.83 each on average. These counts move charge from anions to cations, so they compare only between sites with like neighbours, and to about 0.03 electron. In our tests such counts followed large changes of a gradient, but not always those of about 10%. In a few test crystals an s electron was worth about +3.6 mm/s of shift, and a p electron −0.4."]}, "run_times": {"this_property": ["r²SCAN single point with electric field gradients, 2 runs (8 atoms): 18 s (1,805 k-points) and 29 s (3,528 k-points) on 16 vCPUs (AMD EPYC).", "r²SCAN single point (8 atoms, 900 k-points): 38 s on 4 vCPUs (AMD EPYC).", "Together these used 15 vCPU-minutes."]}}